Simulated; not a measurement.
{"title": "HCl turning OH into H₂O, on hydroxylated monoclinic HfO₂(-111), with 2.3 terminal OH, 2.3 bridging OH and 2.3 H₂O per nm²", "sort": "an anion's removal by an acid", "process": "chemical etching, by neutral molecules or atoms in a vacuum, with no ions, light or solvent", "equation": "*Hf + *OH + HCl(g) → *Hf–Cl + H₂O(g)", "notation": "A star marks an atom that is bound to the rest of the solid, a dot a dangling bond, and (g) one molecule or atom in the gas.", "surface": "hydroxylated monoclinic HfO₂(-111), with 2.3 terminal OH, 2.3 bridging OH and 2.3 H₂O per nm².", "molecules": ["HCl, hydrogen chloride"], "series": [{"series": "A molecule parts over two of the surface's atoms (the proton's relay: none; the surface: hydroxylated monoclinic HfO₂(-111), with 2.3 terminal OH, 2.3 bridging OH and 2.3 H₂O per nm²; the atoms to which its halves are drawn: Hf and OH)", "what_changes": "the etchant", "here": "HCl"}, {"series": "A molecule parts over two of the surface's atoms (the etchant: HCl; the surface: hydroxylated monoclinic HfO₂(-111), with 2.3 terminal OH, 2.3 bridging OH and 2.3 H₂O per nm²; the atoms to which its halves are drawn: Hf and OH)", "what_changes": "the proton's relay", "here": "none"}, {"series": "A molecule parts over two of the surface's atoms (the etchant: HCl; the proton's relay: none; the atoms to which its halves are drawn: a cation and OH)", "what_changes": "the surface and its site", "here": "hydroxylated monoclinic HfO₂(-111), with 2.3 terminal OH, 2.3 bridging OH and 2.3 H₂O per nm²; Hf and OH"}], "method": {"slab": "The slab was cut from the bulk crystal, with 3 trilayers, of which the lowest is held. Water was partly split on it, at places that were sought with the learned potential PET-MAD and ranked in r²SCAN+rVV10. Its back has the same ending, which is held too. For this record DFT relaxed all but the 54 held atoms of the slab's 144 (Hf₃₆H₂₄O₈₄), in a periodic cell of 11.87 by 12.09 Å at 114° (1.31 nm²) that is 27.5 Å high.", "dft": "Plane-wave PAW DFT, with a cutoff of 540 eV (around which the plane waves fade out), the Γ point alone, Gaussian smearing of 0.01 eV and a dipole correction. Each gas is one molecule in a box, at the same cutoff. Structures were converged on r²SCAN+rVV10's own forces, to 0.03 eV/Å unless a doubt says otherwise, by our optimiser, in which a learned potential only chooses the next point. Each energy is then a single point with a search for lower electronic states, magnetic ones included. The values in HSE06-D3(BJ), rev-vdW-DF2, RPBE and ωB97M-V are such single points on r²SCAN+rVV10's structures, and not those methods' own minima or saddles. RPBE has no dispersion term, so can put a state that dispersion binds, as it does a large adsorbed molecule, far too high.", "search": "Paths were searched with the potential PET-MAD (PET-MAD-S 1.6, learned from r²SCAN without spin), with D3(BJ) added. From 5 choices of reacting atoms it relaxed 159 poses with the bonds half made, tried to climb from 14 of them to saddles, and drove the bonds from 16 other starts, and found 13 paths, repeats included. The choices were of these sorts: over two bonded atoms; over two atoms that aren't bonded. One of the lowest paths was then tried in DFT. A lower path, or another reaction altogether, may exist. Any barrier between the gas and the path's start wasn't searched for in DFT. Beside those counts, a second search from 29 new starts, with another learned potential, offered DFT one further path. The lowest product was also sought by a second search, from new starts.", "zero_point_terms": "They are harmonic, from the vibrations of 13 atoms at and around the reacting bonds, with all the others held."}, "known_errors": ["This sort of step hasn't been checked against measurements. Where 17 saddles from the same search were set against experiments, mostly for small molecules on silicon and metals, r²SCAN+rVV10's energy from the gas was off by 0.38 eV on average (70% of their mean size), and too low in 16.", "In a random 44 steps with a whole barrier, a harder search from another seed moved that by a mean 0.04 eV (3%), and lowered no highest saddle by over 0.05 eV, but in two it found only a barrier 0.3 or 0.5 eV (5 or 48%) higher. Of eight with a partial or stray path, it lowered one by 1.05 eV (75% of those barriers' mean). Of 11 with no barrier, it gave a saddle in one. ", "Energies are electronic ones, extrapolated to no smearing, with no zero-point, thermal or entropy terms and no spin–orbit coupling. They hold for this slab and coverage, and the slab's size wasn't varied for this case."], "reacting_bonds": {"mechanism_searched": "The molecule's Cl goes to Hf. Its H goes to OH, which leaves as H₂O.", "site_and_mechanism": "over two atoms that aren't bonded", "bonds_to_form": ["Hf115–Cl145", "O130–H146"], "bonds_to_break": ["Cl145–H146"], "bonds_free_to_break_or_stay": ["O130–Hf103"]}, "outcome": "No barrier was found along this path. DFT followed it downhill to the reacted state. It starts 0.22 eV below the reactants apart, with the gas's nearest atom 2.3 Å from one of the surface's. The step's largest rise is from the path's end to the products apart.", "values": [{"quantity": "barrier from the path's start to its end", "definition": "No saddle was found, in r²SCAN+rVV10. The other methods didn't test that.", "eV": {"r²SCAN+rVV10": 0.0}}, {"quantity": "largest rise", "definition": "Each method's own largest rise from one state to a later one, between the reactants and the products, among the states that it calculated. In r²SCAN+rVV10 it's from the path's end to the products apart.", "eV": {"r²SCAN+rVV10": 1.17, "HSE06-D3(BJ)": 1.06, "rev-vdW-DF2": 1.0, "RPBE": 0.36, "ωB97M-V": 1.12}, "agreement": "The slab's 4 methods with dispersion span 0.17 eV, or 15% of r²SCAN+rVV10's value.", "zero_point_term_to_add_eV": {"r²SCAN+rVV10": -0.14}}, {"quantity": "reaction energy", "definition": "The energy of the products apart less that of the reactants apart. It's negative where the step releases energy. The surface after was relaxed from this path's end, and may not be in its lowest form.", "eV": {"r²SCAN+rVV10": -0.42, "HSE06-D3(BJ)": -0.55, "rev-vdW-DF2": -0.37, "RPBE": -0.47, "ωB97M-V": -0.45}, "agreement": "The slab's 4 methods with dispersion agree on the sign, and span 0.18 eV, or 43% of r²SCAN+rVV10's value. RPBE, without dispersion, has the same sign as r²SCAN+rVV10.", "zero_point_term_to_add_eV": {"r²SCAN+rVV10": 0.03}}, {"quantity": "reaction energy before anything leaves", "definition": "The energy of the path's end less that of the reactants apart.", "eV": {"r²SCAN+rVV10": -1.59, "HSE06-D3(BJ)": -1.62, "rev-vdW-DF2": -1.37, "RPBE": -0.83, "ωB97M-V": -1.57}, "agreement": "The slab's 4 methods with dispersion agree on the sign, and span 0.25 eV, or 16% of r²SCAN+rVV10's value. RPBE, without dispersion, has the same sign as r²SCAN+rVV10.", "zero_point_term_to_add_eV": {"r²SCAN+rVV10": 0.17}}, {"quantity": "desorption energy of what leaves", "definition": "The energy of the products apart less that of the path's end. It includes the surface's relaxation afterwards, and no barrier to it was searched for.", "eV": {"r²SCAN+rVV10": 1.17, "HSE06-D3(BJ)": 1.06, "rev-vdW-DF2": 1.0, "RPBE": 0.36, "ωB97M-V": 1.12}, "agreement": "The slab's 4 methods with dispersion agree on the sign, and span 0.17 eV, or 15% of r²SCAN+rVV10's value. RPBE, without dispersion, has the same sign as r²SCAN+rVV10.", "zero_point_term_to_add_eV": {"r²SCAN+rVV10": -0.14}}], "notes": ["A separate search over sites and conformers found no product of this equation alone that lies more than 0.05 eV below this path's."], "states": {"about": "All of these are r²SCAN+rVV10's, unless a key names another method. An atom's number is its place in the cell, and a bonded neighbour is any atom within about 1.3 times the sum of the covalent radii, which at a saddle can be a mere contact. Energies count from the surface before the step, with any arriving gas far away. Stiff vibrations are the harmonic ones above 1300 cm⁻¹, of the atoms around the reacting bonds alone. A slab's gap and edges are those of the whole thin slab at its k-points, surface states and underside included, so they aren't the material's own. Where a molecule has no bound empty level, its LUMO is a state of its box. The dipole is the whole cell's, and is positive where its positive end is on top.", "in_order": [{"state": "the surface before the step", "is": "a minimum", "lengths_Å": {"O130–Hf103": 2.09}, "stiff_vibrations_per_cm": [3608, 3829], "bonded_neighbours_Å": {"Hf103": "O109 2.06, O130 2.09, O97 2.11, O108 2.15, O118 2.18, O94 2.18, O85 2.26", "Hf115": "O92 1.98, O109 2.05, O95 2.11, O119 2.15, O125 2.16, O121 2.18", "O130": "H142 0.96, Hf103 2.09"}, "bader_charges_e": {"Hf103": 2.72, "Hf115": 2.72, "O130": -1.27}, "gap_eV": {"r²SCAN+rVV10": 4.85, "HSE06-D3(BJ)": 5.89}, "band_edges_from_the_vacuum_eV": {"r²SCAN+rVV10": {"highest_filled": -6.57, "lowest_empty": -1.72}, "HSE06-D3(BJ)": {"highest_filled": -7.28, "lowest_empty": -1.39}}, "dipole_e_Å": 0.0}, {"state": "the arriving gas", "is": "a molecule of HCl", "lengths_Å": {"Cl145–H146": 1.28}, "stiff_vibrations_per_cm": [2974], "bonded_neighbours_Å": {"Cl145": "H146 1.28", "H146": "Cl145 1.28"}, "bader_charges_e": {"Cl145": -0.29, "H146": 0.29}, "homo_lumo_gap_eV": {"r²SCAN+rVV10": 7.77, "HSE06-D3(BJ)": 8.29}}, {"state": "the path's start", "is": "no minimum, but the point from which DFT's free relaxation began, as the potential's search placed it", "energy_eV": -0.22, "lengths_Å": {"Hf115–Cl145": 4.64, "O130–H146": 2.5, "Cl145–H146": 1.29, "O130–Hf103": 2.11}}, {"state": "the path's end", "is": "a minimum", "energy_eV": -1.59, "lengths_Å": {"Hf115–Cl145": 2.59, "O130–H146": 1.0, "Cl145–H146": 3.18, "O130–Hf103": 2.29}, "stiff_vibrations_per_cm": [1631, 3091, 3746, 3820], "bonded_neighbours_Å": {"Hf103": "O109 2.05, O97 2.10, O108 2.13, O85 2.15, O94 2.16, O118 2.17, O130 2.29", "Hf115": "O109 2.07, O92 2.08, O95 2.13, O119 2.17, O121 2.18, O125 2.26, Cl145 2.59", "O130": "H142 0.97, H146 1.00, Hf103 2.29", "Cl145": "Hf115 2.59", "H146": "O130 1.00"}, "bader_charges_e": {"Hf103": 2.72, "Hf115": 2.71, "O130": -1.25, "Cl145": -0.75, "H146": 0.65}, "gap_eV": {"r²SCAN+rVV10": 4.86, "HSE06-D3(BJ)": 5.91}, "dipole_e_Å": -0.1}, {"state": "the surface after the step", "is": "a minimum", "lengths_Å": {"Hf115–Cl145": 2.58}, "stiff_vibrations_per_cm": [3870], "bonded_neighbours_Å": {"Hf103": "O109 2.02, O85 2.07, O97 2.10, O118 2.10, O108 2.14, O94 2.16", "Hf115": "O92 2.07, O109 2.12, O119 2.16, O121 2.17, O95 2.19, O125 2.19, Cl145 2.58", "Cl145": "Hf115 2.58"}, "bader_charges_e": {"Hf103": 2.68, "Hf115": 2.73, "Cl145": -0.75}, "gap_eV": {"r²SCAN+rVV10": 4.86, "HSE06-D3(BJ)": 5.88}, "band_edges_from_the_vacuum_eV": {"r²SCAN+rVV10": {"highest_filled": -6.78, "lowest_empty": -1.92}, "HSE06-D3(BJ)": {"highest_filled": -7.48, "lowest_empty": -1.6}}, "dipole_e_Å": -0.17}, {"state": "the leaving gas", "is": "a molecule of H₂O", "lengths_Å": {"O130–H146": 0.96}, "stiff_vibrations_per_cm": [1642, 3810, 3912], "bonded_neighbours_Å": {"O130": "H146 0.96, H142 0.96", "H146": "O130 0.96"}, "bader_charges_e": {"O130": -1.14, "H146": 0.57}, "homo_lumo_gap_eV": {"r²SCAN+rVV10": 7.22, "HSE06-D3(BJ)": 7.97}}]}, "structures": {"about": "Positions in Å of the reacting groups and the atoms that hold them, with the vacuum along +z. The minima and saddles are r²SCAN+rVV10's. The slab is periodic in its plane, so two bonded atoms may be printed a cell apart.", "the path's start": "O85 1.62 5.61 12.58; O92 -0.24 2.66 13.63; O94 3.23 7.22 13.94; O95 -3.03 3.55 13.95; O97 2.43 3.68 14.20; Hf103 1.99 5.65 14.82; O108 0.90 7.50 14.85; O109 0.01 5.10 14.95; Hf115 -1.27 3.50 15.11; O118 4.03 5.30 15.50; O119 -2.23 1.62 15.48; O121 -2.38 5.31 15.64; O125 0.38 2.63 16.20; O130 1.68 5.44 16.89; H142 2.50 5.46 17.39; Cl145 -0.53 4.20 19.64; H146 0.28 4.85 18.88", "the path's end": "O85 1.62 5.62 12.60; O92 -0.24 2.65 13.68; O94 3.20 7.22 13.92; O95 -3.03 3.54 13.98; O97 2.45 3.66 14.17; Hf103 1.97 5.63 14.72; O108 0.93 7.45 15.07; O109 0.02 5.08 14.97; Hf115 -1.31 3.52 15.24; O118 3.98 5.32 15.49; O119 -2.22 1.55 15.40; O121 -2.40 5.38 15.55; O125 0.56 2.67 16.17; O130 1.77 4.94 16.89; H142 2.66 4.73 17.22; Cl145 -1.70 3.55 17.79; H146 1.27 4.08 16.79"}, "run_times": ["search for the step's paths with the learned potential PET-MAD and D3(BJ) (146 atoms): 2,811 s on 16 vCPUs (Intel Xeon).", "starts for a second search with the learned potential PET-MAD and D3(BJ) (146 atoms): 562 s on 8 vCPUs (AMD EPYC).", "searches for saddles and their ends with a learned potential, and not DFT (146 atoms): 91 s on one shared H100.", "single points on a second search's paths with the learned potential PET-MAD and D3(BJ) (146 atoms): 168 s on 4 vCPUs (AMD EPYC).", "r²SCAN+rVV10 relaxation, with the learned potential PET-MAD choosing the steps, 8 runs (143 to 144 atoms): 52 to 280 s each on 16 vCPUs (AMD EPYC, Intel Xeon).", "r²SCAN+rVV10 single point, with a search for lower electronic states, 10 runs (143 to 146 atoms): 125 to 290 s each on 16 vCPUs (AMD EPYC, Intel Xeon, Intel Xeon 6975P-C).", "r²SCAN+rVV10 relaxation of a molecule in the DFT code, with the learned potential PET-MAD choosing the steps, 2 runs (2 to 3 atoms): 11 to 30 s each on 8 vCPUs (AMD EPYC, Intel Xeon).", "r²SCAN+rVV10 single point of a molecule in the DFT code, with a search for lower electronic states, 2 runs (2 to 3 atoms): 15 to 22 s each on 8 vCPUs (AMD EPYC, Intel Xeon).", "r²SCAN+rVV10 search for saddles and their ends in the DFT code, with the learned potential PET-MAD choosing the steps (146 atoms): 294 s on 16 vCPUs (AMD EPYC).", "search for the lowest product with the learned potential PET-MAD and D3(BJ) (146 atoms): 454 s on 16 vCPUs (AMD EPYC).", "first guesses at the step's saddles with the learned potential PET-MAD and D3(BJ) (146 atoms): 284 s on 16 vCPUs (Intel Xeon).", "relaxations with a learned potential, and not DFT (143 atoms): 14 s on one shared H100.", "checks of the proposed structures with the learned potential PET-MAD and D3(BJ) (146 atoms): 47 s on 8 vCPUs (Intel Xeon).", "relaxations with the learned potential PET-MAD and D3(BJ) (143 atoms): 71 s on 8 vCPUs (AMD EPYC).", "rev-vdW-DF2 single point of a molecule in the DFT code, with a search for lower electronic states, 2 runs (2 to 3 atoms): 12 to 20 s each on 8 vCPUs (AMD EPYC).", "RPBE single point of a molecule in the DFT code, with a search for lower electronic states, 2 runs (2 to 3 atoms): 6 to 11 s each on 8 vCPUs (AMD EPYC).", "HSE06-D3(BJ) single point of a molecule in the DFT code, with a search for lower electronic states, 2 runs (2 to 3 atoms): 14 to 19 s each on 8 vCPUs (AMD EPYC).", "ωB97M-V single point of a molecule in the DFT code, with a search for lower electronic states, 2 runs (2 to 3 atoms): 33 to 57 s each on 8 vCPUs (AMD EPYC).", "rev-vdW-DF2 single point, with a search for lower electronic states (144 atoms): 79 s on 16 vCPUs (AMD EPYC).", "RPBE single point, with a search for lower electronic states (144 atoms): 61 s on 16 vCPUs (AMD EPYC).", "HSE06-D3(BJ) single point, with a search for lower electronic states (144 atoms): 20 s on one H100.", "ωB97M-V single point, with a search for lower electronic states (144 atoms): 50 s on one H200.", "rev-vdW-DF2 single points on 2 structures in the DFT code, with a search for lower electronic states (146 atoms): 158 s on 16 vCPUs (Intel Xeon).", "RPBE single points on 2 structures in the DFT code, with a search for lower electronic states (146 atoms): 136 s on 16 vCPUs (Intel Xeon).", "HSE06-D3(BJ) single points on 2 structures in the DFT code, with a search for lower electronic states (146 atoms): 44 s on one H200.", "ωB97M-V single points on 2 structures in the DFT code, with a search for lower electronic states (146 atoms): 108 s on one H200.", "r²SCAN+rVV10 force constants by finite differences in the DFT code, 3 runs (143 to 146 atoms): 602 to 1,053 s each on 16 vCPUs (AMD EPYC).", "r²SCAN+rVV10 force constants by finite differences in the DFT code, 2 runs (2 to 3 atoms): 27 to 62 s each on 8 vCPUs (AMD EPYC)."]}